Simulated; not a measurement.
{"formula": "Mn3O4F2", "space_group": "P-1", "property": "band gap", "method": {"name": "HSE06, without phonons or spin–orbit coupling", "program": "dft", "known_error": "In our tests on 44 magnetic insulators of 3d metals, HSE06 missed the measured gap, mostly an edge of absorption, by 0.7 eV on average, and was usually too wide."}, "notes": ["The least direct gap is taken within one spin.", "HSE06's band edges were sought on its k-mesh, at points where the ground state's bands lie at or near their edges, and where its own levels pointed to a narrower gap. So a place that symmetry doesn't fix is usually taken from those bands, and is only rough.", "HSE06 can hold up moments and open a false gap in a compound that is really a metal, as many with one d electron or a mixed valence are.", "Coordinates of k are in the reciprocal axes of the conventional cell.", "The remaining notes are on the crystal's structure and ground state.", "r²SCAN+U can choose the wrong magnetic order, or give one to a crystal that really has none."], "caution": "The crystal's structure or ground state is in some doubt; see the notes after the results.", "structure": {"cell": {"a": 5.41, "b": 5.436, "c": 7.089, "alpha": 74.11, "beta": 72.48, "gamma": 72.82}, "sites": [["Mn", "1a", 0, 0, 0], ["Mn", "1b", 0, 0, 0.5], ["Mn", "2i", 0.3534, 0.3544, 0.1721], ["Mn", "2i", 0.3577, 0.2947, 0.6594], ["O", "2i", 0.1081, 0.0874, 0.7094], ["O", "2i", 0.312, 0.6938, -0.0003], ["O", "2i", 0.3531, 1.0077, 0.3276], ["O", "2i", 0.4374, 0.4577, 0.363], ["F", "2i", 0.024, 0.5955, 0.6826], ["F", "2i", 0.2366, 0.2468, 0.9768]], "relaxed_in": "r²SCAN+U (U = 1.7 eV on Mn)", "starting_structure": "a calculated one from the Materials Project"}, "values": {"band_gap_eV": 1.3, "gap_type": "indirect", "valence_top_at": "zone-boundary point k = (0.5, 0.5, 0.5)", "conduction_bottom_at": "near k = (−0.13, 0.2, 0.08)", "least_direct_gap_eV": 1.51, "least_direct_gap_at": "near k = (0.35, −0.26, 0.51)", "sizes_of_the_largest_moments_within_atomic_spheres_μB": {"Mn": 3.43}}, "ground_state": {"method": "r²SCAN+U", "program": "dft", "energy_above_hull_meV_per_atom": 42, "band_gap_eV": 0.0, "magnetic_order": "ferromagnetic", "kind_of_order_is_decided_in_this_method": false}, "notes_on_the_results": {"notes": ["Both edges belong to the majority spin.", "The structure was relaxed as a metal's, since r²SCAN+U leaves it no gap.", "The remaining notes are on the crystal's structure and ground state.", "Another structure of this formula, one from the Materials Project in space group P-1 too but with its atoms arranged differently, lies 6 meV per atom below the crystal.", "The gap depends on the magnetic order: on the k-points of the final runs in r²SCAN+U, an order with opposed spins at +14.5 meV per Mn has a gap of about 0.7 eV, where the given order has none.", "The crystal comes out as a metal with its U, which suits insulators: a U favours moments, and an order of charges or orbitals that would open a gap can be missed."]}, "run_times": {"this_property": ["HSE06 single point with band energies, 2 runs (18 atoms, 90 k-points, spin-polarised): 65 s (bands at 12 k-points) and 79 s (bands at 14 k-points) on 16 vCPUs (AMD EPYC)."]}}